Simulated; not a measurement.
{"step": "Mo(OH)Cl4* → MoCl4* + OH*", "face": "hexagonal MoSi₂(10-11)", "about": "Part of a network of reactions for the thermal atomic layer deposition of MoSi2 on itself. The slab was cut from the crystal at rev-vdW-DF2's lattice (a = 4.612, c = 6.600 Å), and is 6.8 Å thick, with its lowest 45% of atoms held and Si outermost. In rev-vdW-DF2 it had the lowest surface energy, by only 0.7%, of 24 endings of 6 low-index faces that aren't polar, each in its smallest cell, at chemical potentials midway between those of the film's equilibria with its two neighbouring solids. In rev-vdW-DF2's tests of this slab with Cl, CO and an adatom, a finer k-mesh than the energies' moved an energy of adsorption by up to 0.02 eV (1.5%), a wider cell (where the site was the same) by 0.02 eV (1.3%), and more held layers by 0.03 eV (2.0%), where the percentages are of those energies' mean size. The solid MoSi2 of a cycle's reactions is the usual form, against which this one's static energy is +0.028 eV an atom in rev-vdW-DF2. The film is taken to be this form of the crystal, though it may grow in another, or be amorphous.", "method": "Plane-wave PAW DFT in our DFT code. rev-vdW-DF2 made the structures and vibrations, from starts that learned potentials proposed, and r²SCAN+rVV10, optB88-vdW and RPBE are single points on those structures. optB88-vdW is close kin to rev-vdW-DF2, so their agreement shows little, and RPBE has no dispersion, so it binds large fragments too weakly. A star marks what is adsorbed. Each fragment is alone in its cell on a clean face, where a film that grows is crowded and rough. Energies are electronic, with no zero-point energy unless they say so. The slab is Mo18Si42, with its lowest 27 atoms held, in a cell of 1.07 nm² by 22.5 Å, with a dipole correction. Its k-mesh is 2×2 shifted for structures and 3×3 for energies, which are extrapolated from a Gaussian smearing of 0.2 eV. Each energy had a search for lower electronic states. rev-vdW-DF2's also tested for a magnet, and the other methods have spin only where it found one. Wavenumbers are with the slab held still, so by the reduced mass the stretch of a bond to one of its atoms is too low, by up to about half where that atom is much the lighter. Reactants and products are each at their lowest found, and apart, from runs that aren't among those timed here. For a metal complex that any cycle doses, a whole silane, H2, O2, O3 and N2O, that is only among the forms in which it lands from the gas. Atoms count as bonded within 1.22 times the sum of their covalent radii plus 0.1 Å, and hollows of different stacking aren't told apart.", "search": "The learned potential PET-MAD began 18 scans and 40 guesses with the bonds half made, and refined the lowest, which it also tried at 24 other places. Another learned potential climbed from 32 copies of the lowest tops. DFT tried 3 of the lowest paths, and a lower one may exist. Moves between sites and conformers are taken to be faster than the step. One calculator jumped between all these structures, which is the likely cause of any warning on its trajectory's energy.", "known_errors": ["Against 15 barriers of small molecules on Ru, Rh, Ir and NiAl, derived from measurements (three are those of functionals that match molecular beams, one of them RPBE), the mean absolute error was 0.41 eV (46% of the mean size) in rev-vdW-DF2, 0.50 (55%) in r²SCAN+rVV10, 0.35 (39%) in optB88-vdW and 0.16 (18%) in RPBE. On average rev-vdW-DF2 put the 7 from the gas 0.56 eV (77%) too low, the 5 splittings on the surface 0.29 eV (31%) too low and the 3 recombinations 0.28 eV (22%) too high. In rev-vdW-DF2, 29 differences between them of over 0.2 eV (0.87 on average) were 58% off, and 86% had the right sign. So rev-vdW-DF2 missed our pass mark (0.2 eV and 25%, with differences under 50% off and 85% right in sign). RPBE met it. Trends between faces are barely tested. No measured case had a halogen, a precursor or a large ligand, or was on Mo or a silicide.", "In all 26 whole reactions that were checked against tabulated enthalpies (of metal halides, carbonyls and RuO₄), all four methods put the way from the gaseous precursor to the film too far uphill, by a mean 1.6 to 1.9 eV a molecule (47% to 57% of the mean size). Their spread doesn't show this error, and how it's shared among the steps is unknown.", "A random 162 steps were searched again on PET-MAD alone, about three times as hard and from another seed. In rev-vdW-DF2 its top was over 0.1 eV lower (about 14% of a typical barrier) in 24, and that much higher in 11. Only 10 of the lower ones were converged saddles that lead to the products, and those were at most 0.5 eV lower.", "As a test of the program alone, VASP made r²SCAN+rVV10 single points on the same structures for 1099 steps of smaller fragments without spin. Its barriers differed from our DFT code's by a mean 0.004 eV (0.6% of their mean size), and by at most 0.03."], "outcome": "The top is a saddle that was converged on DFT's forces, with a negative curvature along its mode. DFT relaxations from its two sides gave the structures before and after it. Those could stop at 0.05 eV/Å, so either may be a shelf and no true minimum.", "top_above_the_reactants_eV": {"rev-vdW-DF2": 0.73, "r²SCAN+rVV10": 0.77, "optB88-vdW": 0.74, "RPBE": 0.63, "range": "0.14 eV, 20% of their mean size (0.04 eV without RPBE)"}, "reaction_energy_eV": {"rev-vdW-DF2": -0.11, "r²SCAN+rVV10": 0.02, "optB88-vdW": -0.09, "RPBE": -0.22, "range": "0.24 eV, 218% of their mean size (0.13 eV without RPBE)", "signs": "too near zero to tell"}, "rates": {"about": "By transition-state theory, at kT/h over the highest in free energy of the top and the two sides, with no tunnelling, diffusion or count of equivalent paths. Where two fragments meet, a constant is per site, and is to be multiplied by both coverages. The adsorbate's atoms vibrate harmonically on a rigid slab, with imaginary modes and those under 50 cm⁻¹ raised to that, which understates the entropy of what is loosely bound.", "°C": [200, 300, 400], "forward": {"rev-vdW-DF2_zero_point_change_to_the_top_eV": -0.05, "rev-vdW-DF2_prefactor_over_the_top_at_300_°C_per_s": "4.3e+13", "log10_rate_constant_per_s": {"rev-vdW-DF2": [6.3, 7.6, 8.6], "r²SCAN+rVV10": [5.9, 7.3, 8.3], "optB88-vdW": [6.2, 7.6, 8.5], "RPBE": [7.4, 8.5, 9.3], "range": [1.5, 1.2, 1.0], "range_without_RPBE": [0.4, 0.3, 0.3]}}, "backward": {"rev-vdW-DF2_zero_point_change_to_the_top_eV": -0.03, "rev-vdW-DF2_prefactor_over_the_top_at_300_°C_per_s": "7.7e+12", "log10_rate_constant_per_s": {"rev-vdW-DF2": [4.3, 5.8, 6.9], "r²SCAN+rVV10": [5.3, 6.6, 7.6], "optB88-vdW": [4.4, 5.9, 7.0], "RPBE": [4.1, 5.7, 6.8], "range": [1.2, 0.9, 0.8], "range_without_RPBE": [1.0, 0.8, 0.7]}}}, "in_rev-vdW-DF2": {"apart": {"Mo(OH)Cl4*": "Mo to 2 Mo and 2 Si; Cl to 1 Si (×2); Cl to 1 Mo and 1 Si; O to 1 Si", "MoCl4*": "Mo to 1 Mo and 3 Si; Cl to 1 Si; Cl to 1 Mo and 1 Si", "OH*": "O to 1 Mo and 1 Si"}, "along_the_path": {"before": {"eV_against_the_top_on_the_structures_mesh": -0.34, "parting_Mo1–O6_Å": 2.24, "bonded": "Mo to 2 Mo and 2 Si; Cl to 1 Mo and 1 Si; Cl to 1 Si (×2); O to 1 Si"}, "top": {"eV_against_the_top_on_the_structures_mesh": 0.0, "parting_Mo1–O6_Å": 2.92, "bonded": "Mo to 2 Mo and 2 Si; Cl to 1 Mo and 1 Si; Cl to 1 Si (×2); O to 1 Si"}, "after": {"eV_against_the_top_on_the_structures_mesh": -0.75, "parting_Mo1–O6_Å": 3.55, "bonded": "Mo to 2 Mo and 2 Si; Cl to 1 Mo and 1 Si; Cl to 1 Si; O to 2 Si"}}, "at_the_top": {"bonds_to_the_slab_Å": {"Mo1–Si(s)": [2.46, 2.72], "Mo1–Mo(s)": [3.17, 3.21], "Cl2–Mo(s)": [2.52], "Cl2–Si(s)": [2.7], "Cl4–Si(s)": [2.21], "Cl5–Si(s)": [2.59], "O6–Si(s)": [1.68]}, "own_bonds_Å": {"Mo1–Cl2": 2.36, "Mo1–Cl3": 2.35, "Mo1–Cl4": 2.55, "Mo1–Cl5": 2.45, "O6–H7": 0.98}, "bader_charge_e": -1.91, "bader_charges_e": {"Mo1": 1.13, "Cl2": -0.53, "Cl3": -0.51, "Cl4": -0.67, "Cl5": -0.54, "O6": -1.39, "H7": 0.6}, "work_function_eV": {"clean": 5.07, "with_it": 5.35}, "d_band_centre_of_the_bonded_atoms_when_clean_eV": -0.19, "moment_of_the_cell_μB": 1.15, "largest_move_of_a_slab_atom_Å": 1.05, "wavenumbers_cm-1": "199i 56 70 73 95 98 134 140 145 161 178 202 206 215 275 288 295 351 607 772 3596", "structure_Å": "Mo1 0.00 0.00 1.26; Cl2 -2.05 1.18 1.18; Cl3 0.29 -0.55 3.53; Cl4 -1.54 -2.01 1.54; Cl5 1.35 1.93 1.93; O6 2.21 -1.89 1.43; H7 2.35 -1.34 2.23; Mo(s) 0.06 -1.15 -1.69; Mo(s) -1.25 1.73 -1.14; Si(s) 1.21 1.16 -0.54; Si(s) 2.01 -1.22 -0.09; Si(s) -4.35 0.09 0.28; Si(s) -2.05 -2.42 -0.57"}}, "doubts": ["Some of these results are doubtful; see the notes after them."], "notes_on_the_results": {"doubts": ["Mo(OH)Cl4* moves an atom of the slab by 0.97 Å, so it doesn't simply lie on the face as that was cut.", "MoCl4* moves an atom of the slab by 0.96 Å, so it doesn't simply lie on the face as that was cut.", "The top moves an atom of the slab by 1.05 Å, so it doesn't simply lie on the face as that was cut."]}, "run_times": ["a search for a fragment's poses with the learned potential PET-MAD (67 atoms): 862 s on 16 vCPUs (Intel Xeon).", "a search for a step's saddles with the learned potential PET-MAD (67 atoms): 840 s on 16 vCPUs (AMD EPYC).", "rev-vdW-DF2 search for a saddle and its ends in our DFT code, with the learned potential PET-MAD choosing the steps, 2 runs (67 atoms): 313 to 2,617 s each on 16 vCPUs (AMD EPYC, Intel Xeon).", "rev-vdW-DF2 relaxation of a slab in our DFT code (60 atoms): 35 s on 16 vCPUs (Intel Xeon).", "rev-vdW-DF2 single point on a slab in our DFT code, with a search for lower electronic states, 3 runs (60 to 67 atoms): 17 to 394 s each on 16 vCPUs (AMD EPYC, Intel Xeon).", "r²SCAN+rVV10 single point on a slab in our DFT code, with a search for lower electronic states, 2 runs (60 to 67 atoms): 61 to 580 s each on 16 vCPUs (AMD EPYC, Intel Xeon).", "optB88-vdW single point on a slab in our DFT code, with a search for lower electronic states, 2 runs (60 to 67 atoms): 101 to 193 s each on 16 vCPUs (Intel Xeon).", "RPBE single point on a slab in our DFT code, with a search for lower electronic states, 2 runs (60 to 67 atoms): 34 to 65 s each on 16 vCPUs (AMD EPYC, Intel Xeon).", "searches for saddles and their ends with a learned potential, and not DFT (67 atoms): 26 s on one shared H100.", "rev-vdW-DF2 force constants of an adsorbate by finite differences in our DFT code, 2 runs (67 atoms): 317 to 337 s each on 16 vCPUs (AMD EPYC, Intel Xeon)."]}